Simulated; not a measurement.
{"formula": "LaGa4", "space_group": "I4/mmm", "property": "relaxed structure and formation energy", "method": {"name": "r²SCAN", "program": "dft", "known_error": "On alloys and other crystals with few anions or none in our tests, it missed measured formation enthalpies by 0.05 eV per atom and volumes by 1.5% on average. Its competing phases and elements may have used one too. Put on one zero, their energies agreed within 0.13 meV per atom in nine of ten, but about one magnetic run in fifty ended in another state."}, "notes": ["A learned potential took the relaxation's first steps, and DFT finished it. No distortion of lower symmetry was looked for, except any that an order of spins or orbitals brings, so the crystal may be unstable against one.", "The hull is built from a list of measured and predicted phases of these elements, in the same method. Most of those were relaxed by a learned potential and then loosely by DFT, which in a few left the potential's cell as it was.", "The states at the Fermi level are averaged over about 0.1 eV.", "A label such as Ga1 counts that element's sites, in the structure's order.", "The formation energy is relative to double hcp La and α-Ga.", "Our list of phases has no other structure of this formula, so none was compared."], "values": {"formation_energy_eV_per_atom": -0.559, "energy_above_hull_meV_per_atom": 1, "cohesive_energy_eV_per_atom": 3.62, "band_gap_eV": 0.0, "states_at_fermi_level_per_eV_per_atom": 0.3, "unenhanced_sommerfeld_coefficient_mJ_per_K2_per_mol_of_atoms": 0.7, "density_g_per_cm3": 6.78, "volume_Å3_per_atom": 20.47, "magnetic_order": "none", "dimensions_of_bonding": 3, "is_polar": false, "nearest_neighbours_Å": {"Ga–Ga": 2.47, "La–Ga": 3.37}, "neighbours": {"La": "16 Ga (8 at 3.37 and 8 at 3.43 Å)", "Ga1": "8 Ga (4 at 2.59 and 4 at 3.19 Å) and 4 La at 3.37 Å", "Ga2": "5 Ga (1 at 2.47 and 4 at 2.59 Å) and 4 La at 3.43 Å"}, "lowest_mixture_of_other_formulas": [{"formula": "LaGa3", "space_group": "C2/m", "share_of_atoms": 0.533, "formation_energy_eV_per_atom": -0.682, "structure_is_by_analogy": true}, {"formula": "LaGa6", "space_group": "C2/m", "share_of_atoms": 0.467, "formation_energy_eV_per_atom": -0.419, "structure_is_from": "our own calculations"}], "energy_above_that_mixture_meV_per_atom": 1}, "structure": {"cell": {"a": 4.518, "c": 10.027}, "sites": [["La", "2a", 0, 0, 0], ["Ga", "4d", 0, 0.5, 0.25], ["Ga", "4e", 0, 0, 0.3768]], "relaxed_in": "r²SCAN", "before_relaxation": {"source": "a calculated one from the Alexandria database", "space_group": "I4/mmm", "cell": {"a": 4.471, "c": 10.461}, "sites": [["La", "2a", 0, 0, 0], ["Ga", "4d", 0, 0.5, 0.25], ["Ga", "4e", 0, 0, 0.3805]]}}, "notes_on_the_results": {"notes": ["No lower state came from starting with parallel or opposed spins."]}, "run_times": {"relaxation_and_ground_state": ["The learned potential PET-MAD, first guess at the structure, which DFT may not use (5 atoms): 12 s on 4 vCPUs (AMD EPYC).", "r²SCAN single point, 10 runs: from 6 s (5 atoms, 392 k-points, light settings) to 22 s (10 atoms, 216 k-points, spin-polarised, light settings) on 4 vCPUs (AMD EPYC), summing to 1.9 min.", "r²SCAN single point (10 atoms, 256 k-points, spin-polarised, light settings): 10 s on 16 vCPUs (AMD EPYC).", "r²SCAN relaxation, 2 runs (5 atoms): 12 s (400 k-points, 6 steps) and 27 s (864 k-points, 5 steps) on 4 vCPUs (AMD EPYC).", "r²SCAN single point with band energies (5 atoms, 432 k-points, bands at 199 k-points): 17 s on 4 vCPUs (AMD EPYC).", "Together these used 15 vCPU-minutes."]}}